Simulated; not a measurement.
{"formula": "C19H16N2", "space_group": "P-1", "property": "refractive index and optical absorption", "method": {"name": "r²SCAN+rVV10 by independent particles, moved to HSE06's gap, without excitons, local fields, phonons or spin–orbit coupling", "program": "dft", "known_error": "In our tests on three crystals of molecules or rare-gas atoms the refractive index was 6 to 9% too high, partly because their relaxed cells are denser than the measured ones."}, "notes": ["Local fields, which are strong in a molecule or a molecular ion, would lower the index most along its bonds, and can halve the birefringence.", "The onsets rest on HSE06's gap, which is too narrow in such crystals, and leave out excitons, which lower a real edge and so take back much of that error, or reverse it. In our two tests, that gap lay 0.3 and 0.4 eV above the measured edge of absorption.", "The remaining notes are on the crystal's structure and ground state.", "In a crystal of molecules, the gap in r²SCAN+rVV10 was typically 35 to 45% narrower than by G₀W₀ in our tests."], "values": {"refractive_index_at_long_wavelengths": 1.88, "electronic_permittivity": 3.54, "refractive_index_at_589_nm": 1.97, "refractive_index_at_589_nm_by_polarisation": {"at 37° from a": 1.63, "at 36° from b": 2.08, "at 54° from b": 2.16}, "birefringence_at_long_wavelengths": 0.435, "birefringence_at_589_nm": 0.53, "abbe_number": 13, "onset_of_direct_absorption_at_1_per_μm_eV": 3.35, "onset_above_band_gap_eV": 0.27, "onset_of_direct_absorption_at_10_per_μm_eV": 3.8, "direct_absorption_at_589_nm_per_μm": 0, "efficiency_of_an_ideal_solar_cell_0.5_μm_thick_by_direct_absorption_percent": 1.8}, "structure": {"cell": {"a": 4.565, "b": 12.574, "c": 11.991, "alpha": 100.93, "beta": 91.66, "gamma": 95.74}, "sites": [["C", "2i", -0.0344, 0.2972, 0.0282], ["C", "2i", 0.0183, 0.0489, 0.697], ["C", "2i", 0.055, 0.6071, 0.745], ["C", "2i", 0.0717, 0.9573, 0.745], ["C", "2i", 0.0686, 0.2947, 0.2259], ["C", "2i", 0.08, 0.2475, 0.1112], ["C", "2i", 0.1648, 0.6069, 0.9415], ["C", "2i", 0.1277, 0.1323, 0.3159], ["C", "2i", 0.1768, 0.5577, 0.8273], ["C", "2i", 0.1778, 0.1503, 0.7342], ["C", "2i", 0.2491, 0.6826, 0.4333], ["C", "2i", 0.1925, 0.2427, 0.3142], ["C", "2i", 0.2939, 0.9691, 0.8304], ["C", "2i", 0.2857, 0.0898, 0.3988], ["C", "2i", 0.3235, 0.4556, 0.7946], ["C", "2i", 0.3942, 0.1597, 0.8201], ["C", "2i", 0.4682, 0.7467, 0.5223], ["C", "2i", 0.3912, 0.303, 0.3996], ["C", "2i", 0.4533, 0.0701, 0.8676], ["H", "2i", -0.021, 0.26, 0.9395], ["H", "2i", 0.0276, 0.7046, 0.4524], ["H", "2i", 0.0628, 0.5702, 0.6558], ["H", "2i", 0.1364, 0.2192, 0.6961], ["H", "2i", 0.2481, 0.5952, 0.4291], ["H", "2i", 0.1807, 0.1724, 0.0869], ["H", "2i", 0.2578, 0.5691, 0.0067], ["H", "2i", 0.2984, 0.7006, 0.3497], ["H", "2i", 0.2546, 0.3962, 0.8471], ["H", "2i", 0.2955, 0.9311, 0.4341], ["H", "2i", 0.3441, 0.8997, 0.8661], ["H", "2i", 0.2732, 0.4181, 0.7055], ["H", "2i", 0.3705, 0.9206, 0.0676], ["H", "2i", 0.4789, 0.7621, 0.1491], ["H", "2i", 0.4455, 0.3894, 0.4024], ["H", "2i", 0.4367, 0.5264, 0.1934], ["N", "2i", 0.1995, 0.9813, 0.3882], ["N", "2i", 0.5156, 0.854, 0.5233]], "relaxed_in": "r²SCAN+rVV10", "starting_structure": "a measured one from the Crystallography Open Database"}, "ground_state": {"method": "r²SCAN+rVV10", "program": "dft", "energy_above_hull_meV_per_atom": 135, "magnetic_order": "none"}, "notes_on_the_results": {"notes": ["Every transition is moved up by 0.67 eV, which makes the least direct gap 3.35 eV, as in HSE06. The band gap in HSE06 is 3.08 eV, and without phonons nothing is absorbed between the two.", "The transition across r²SCAN+rVV10's least direct gap, at Γ, is weak: its Kane energy 2|p|²/m is 0.44 eV, as a mean over polarisations. The first transition at that point whose mean Kane energy is 1 eV or more lies 0.49 eV higher.", "Some polarisation reaches 1 per μm at 3.35 eV, and at 3.76 eV all of them do, a spread of 0.41 eV. The first polarisation lies at 38° from c and the last at 46° from a, 88° apart.", "Up to 10 eV, the mean ε₂, smoothed by 0.1 eV, has peaks of 4.8 at 3.9 eV, 4.5 at 4.7 eV and 4.3 at 5.9 eV.", "Sunlight (AM1.5G) offers 1.4 mA/cm² above the band gap of 3.08 eV, of which a film 500 nm thick on a mirror, with no reflection at its front, absorbs 0.7 by direct transitions. With only the radiative loss of a perfect absorber with that gap, a film's efficiency would be 1.8%.", "The remaining notes are on the crystal's structure and ground state.", "Its volume ends 8% smaller than in the measured structure from which it began. The calculation leaves out thermal and zero-point expansion."]}, "run_times": {"this_property": ["HSE06 single point with band energies (74 atoms, 20 k-points, bands at 6 k-points): 62 s on 32 vCPUs (Intel Xeon).", "r²SCAN+rVV10 single point with independent-particle optics (74 atoms, 24 k-points, 12-point k-mesh for the optics, 271 bands, k·p interpolation between the k-points): 1.8 min on 16 vCPUs (Intel Xeon).", "r²SCAN+rVV10 single point with independent-particle optics (74 atoms, 24 k-points, 1 k-point for the optics, 101 empty bands): 57 s on 16 vCPUs (Intel Xeon).", "Together these used 77 vCPU-minutes."]}}